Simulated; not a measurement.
{"formula": "Ba3Cr2O8", "space_group": "C2", "property": "surface energy and band edges", "of": {"face": "(2 0 -1)", "termination": "half a plane of Ba, with Ba at 1.00 Å and O at 1.18 Å beneath it as cut"}, "method": {"name": "r²SCAN+U (U = 1 eV on Cr) on a slab", "program": "dft"}, "notes": ["The cut leaves half of one plane on each side, and a face that ends in a whole plane can have very different values.", "In the slab, the orbitals that have a U started from the crystal's own filling. The free atoms were slightly shaken. The outer ions' other fillings weren't searched, and one may lie lower.", "The slab is bare and stoichiometric. A learned potential (PET-OMat) chose its cut and starting positions, from which r²SCAN+U relaxed it, with its middle held.", "The remaining notes are on the crystal's structure and ground state.", "r²SCAN+U can choose the wrong magnetic order, or give one to a crystal that really has none.", "With a U, an order of the d orbitals can distort a crystal far more than it really does."], "caution": "Some of these results are doubtful; see the notes after them.", "values": {"surface_energy_J_per_m2": null, "ionisation_energy_eV": null, "electron_affinity_eV": null}, "structure": {"cell": {"a": 9.951, "b": 5.753, "c": 7.852, "beta": 114.84}, "sites": [["Ba", "2a", 0, 0, 0], ["Ba", "4c", 0.2057, 0.9774, 0.6177], ["Cr", "4c", 0.0932, 0.4773, 0.7795], ["O", "4c", 0.0115, 0.7212, 0.2986], ["O", "4c", 0.0169, 0.2391, 0.3078], ["O", "4c", 0.1706, 0.4458, 0.0142], ["O", "4c", 0.2263, 0.4838, 0.6964]], "relaxed_in": "r²SCAN+U (U = 1 eV on Cr)", "starting_structure": "a measured one from the Crystallography Open Database", "slab": {"atoms": 78, "thickness_A": 14.5, "surface_cell": {"a": 5.75, "b": 14.64, "gamma": 90.0}}}, "ground_state": {"method": "r²SCAN+U", "program": "dft", "energy_above_hull_meV_per_atom": 0, "magnetic_order": "ferromagnetic"}, "notes_on_the_results": {"notes": ["The slab, or the cell that it's set against, may not have kept the crystal's state of spins and orbitals, since the slab has under a quarter of that cell's gap. So its figures are unreliable, and none is given as a value.", "The cut breaks 26.1 Ba–O (2.72 to 3.34 Å) bonds per nm², besides 2.4 Ba–O (3.59 Å) contacts, for the two new faces together.", "The remaining notes are on the crystal's structure and ground state.", "The crystal's relaxation began in space group R-3m with 13 atoms in the primitive cell, and didn't keep that symmetry.", "In our tests on oxides of tetravalent or pentavalent Cr, so narrow a gap in r²SCAN with a U was typically a quarter of HSE06's. So it may be several times too narrow, though the only one that we could set against measurement was too wide."], "on_the_method": {"known_error": "None applies, since it gives no value."}}, "run_times": {"this_property": ["The learned potential PET-OMat, first guess at the structure, which DFT may not use (13 atoms): 11 s on 4 vCPUs (AMD EPYC).", "The learned potential PET-OMat, screening and relaxations of candidate slabs, 3 runs (at most 96 atoms): from 2.6 min (1 face) to 5.1 min (12 faces) on 16 vCPUs (AMD EPYC), summing to 10 min.", "r²SCAN+U relaxation in a fixed cell, 16 runs (spin-polarised): from 46 s (13 atoms, 140 k-points, 6 steps) to 17 min (78 atoms, 21 k-points, cell with vacuum, 8 steps) on 16 vCPUs (AMD EPYC), summing to 99 min.", "r²SCAN+U single point, 18 runs (spin-polarised): from 15 s (13 atoms, 5×5×5 k-mesh) to 27 min (130 atoms, 12 k-points, cell with vacuum) on 16 vCPUs, summing to 70 min.", "r²SCAN+U single point, 5 runs (spin-polarised, cell with vacuum): from 5.8 min to 14 min (both of those: 65 atoms, 70 k-points) on 32 vCPUs (AMD EPYC), summing to 46 min.", "r²SCAN+U single point with band energies (39 atoms, 25 k-points, bands at 38 k-points, spin-polarised, cell with vacuum): 3.5 min on 16 vCPUs (AMD EPYC).", "r²SCAN+U single point with band energies, 2 runs (13 atoms, bands at 1 k-point, spin-polarised): 20 s (45 k-points) and 39 s (100 k-points) on 4 vCPUs (AMD EPYC).", "r²SCAN+U single point with band energies, 2 runs (65 atoms, 70 k-points, bands at 29 k-points, spin-polarised, cell with vacuum): 7.0 to 7.2 min each on 32 vCPUs (AMD EPYC).", "HSE06 single point with band energies (13 atoms, 45 k-points, bands at 3 k-points, spin-polarised): 68 s on 16 vCPUs (AMD EPYC).", "HSE06 single point, 3 runs (spin-polarised, cell with vacuum): from 34 min (26 atoms, 9 k-points) to 2.2 h (39 atoms, 12 k-points) on 16 vCPUs (AMD EPYC), summing to 4.6 h.", "r²SCAN+U single point, unfinished (130 atoms, 35 k-points, spin-polarised, cell with vacuum): 18 min on 32 vCPUs (AMD EPYC).", "r²SCAN+U single point, with its SCF unconverged, 2 runs (130 atoms, 12 k-points, spin-polarised, cell with vacuum): 72 min to 2.4 h each on 32 vCPUs (AMD EPYC).", "r²SCAN+U single point, out of memory (130 atoms, 12 k-points, spin-polarised, cell with vacuum): 20 s on 32 vCPUs (AMD EPYC).", "Together these used 281 vCPU-hours.", "These runs were for 6 cuts of its faces together."]}}